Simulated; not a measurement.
{"formula": "Ni3Sn4", "space_group": "C2/m", "property": "the elastic constants, and the bulk, shear and Young's moduli, in a hybrid", "method": {"name": "small strains in a hybrid, starting from the crystal as relaxed in B3LYP", "program": "dft", "run_in": "B3LYP", "as_run": ["The DFT code strained the relaxed crystal in B3LYP. Its stresses are corrected for a coarse k-mesh by runs of r²SCAN. r²SCAN has next to no gap there, so that correction is rough. With unscreened exchange a metal's shear constants may be further off."], "in_general": "The crystal is strained slightly along each independent direction, in the hybrid that relaxed it and its own magnetic order. Each cell's atoms are relaxed on a coarse k-mesh, and r²SCAN's change of stress on a fine one corrects for that, except in a magnetic or correlated insulator, or where a strain nearly closes r²SCAN's gap. The moduli are Hill's means at 0 K. The DFT code relaxes the crystal and each strained cell's atoms, and gives the stresses. Our own scripts combine them and fit the constants.", "caveats": ["Those differ slightly, which adds to the error of any difference between the runs, and can by itself fail a check."]}, "caution": "Some of these results are doubtful; see the notes after them.", "structure": {"cell": {"a": 12.505, "b": 4.041, "c": 5.321, "beta": 103.99}, "sites": [["Ni", "2a", 0, 0, 0], ["Ni", "4i", 0.2152, 0, 0.335], ["Sn", "4i", 0.1719, 0, 0.8162], ["Sn", "4i", 0.4268, 0, 0.6853]], "relaxed_in": "B3LYP", "starting_structure": "a measured one from the Crystallography Open Database"}, "values": {"bulk_modulus_in_GPa": 92, "shear_modulus_in_GPa": 41, "Young's_modulus_in_GPa": 107}, "notes_on_the_results": {"notes": ["The DFT code strained the relaxed crystal in B3LYP. Its stresses are corrected for a coarse k-mesh by runs of r²SCAN. r²SCAN has next to no gap there, so that correction is rough. With unscreened exchange a metal's shear constants may be further off.", "Elastic constants in GPa (atoms relaxed under strains of about 2%, x along a and y in the plane of a and b): C₁₁ = 165, C₁₂ = 61.3, C₁₃ = 54.5, C₂₂ = 137, C₂₃ = 77.6, C₃₃ = 150, C₄₄ = 63.1, C₅₅ = 35.9, C₆₆ = 42.2, C₁₅ = −30.2, C₂₅ = 11.6, C₃₅ = −3.8, C₄₆ = 9.5.", "A polycrystal, by Hill's mean: bulk modulus 92.2 GPa, shear modulus 40.8 GPa, Young's modulus 107 GPa, Poisson's ratio 0.31.", "With 147 k-points on the coarse mesh in place of 100, the bulk and shear moduli are 92.8 and 39.1 GPa, and single strains' stiffnesses move by up to 24%.", "Held at the hybrid's lattice and not its own, and with its atoms relaxed, r²SCAN gives a bulk modulus of 86.6 GPa and a shear modulus of 44.2 GPa."], "on_the_method": {"caveats": ["With 147 k-points on the coarse mesh in place of 100, the bulk and shear moduli are 92.8 and 39.1 GPa, and single strains' stiffnesses move by up to 24%."]}}, "run_times": {"this_calculation": ["r²SCAN relaxation in a fixed cell for the elastic constants, 9 runs (7 atoms, 3,757 k-points): from 2.6 min to 8.9 min (both of those: 5 steps) on 16 vCPUs, summing to 45 min.", "B3LYP relaxation in a fixed cell for the elastic constants, 8 runs (7 atoms, 100 k-points): from 3.0 min (5 steps) to 14 min (6 steps) on 16 vCPUs, summing to 50 min.", "r²SCAN single point for the elastic constants, 16 runs (7 atoms): from 7 s (100 k-points) to 13 s (147 k-points) on 4 vCPUs (Intel Xeon), summing to 2.6 min.", "r²SCAN single point for the elastic constants, 8 runs (7 atoms, 3,757 k-points): 39 s to 1.9 min each on 16 vCPUs, summing to 10 min.", "B3LYP single point for the elastic constants, 8 runs (7 atoms, 147 k-points): 73 s to 6.0 min each on 16 vCPUs, summing to 19 min.", "Together these used 33 vCPU-hours."]}}